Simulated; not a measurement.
{"property": "XPS core-level shifts at a defect", "host": "hexagonal La₂O₃", "formula": "La2O3", "space_group": "P-3m1", "defect": "Ge on a site of La next to Hf on a site of La", "symbol": "Ge_La–Hf_La(+2)", "charge": 2, "series": ["Core-level shifts of Ge in hexagonal La₂O₃", "Core-level shifts of Hf in hexagonal La₂O₃", "Core-level shifts of the host's atoms around a guest on a site of La next to Hf on a site of La in hexagonal La₂O₃"], "method": "Every value is calculated by DFT, and not measured, in the plane-wave PAW program VASP 6.6.1. The cell has 120 sites, on a lattice from r²SCAN in our DFT code, with one mean-value k-point, a cutoff of 410 eV, a finer grid for the density than usual and the PAW files Ge_d_GW, Hf_sv_GW, La and O. The start is the lowest state of this charge in an earlier search of many sites, shapes and spins, in r²SCAN and HSE06. Its relaxation is in the meta-GGA r²SCAN, as a closed shell. That state's bonds, charges and core levels are used to choose at most three atoms, within 5.5 Å of the defect. On that structure, r²SCAN, the screened hybrid HSE06 and the GGA PBEsol give each one's binding energy as the difference of two total energies (ΔSCF), without and with a whole core hole. Its electron leaves the cell, the valence electrons relax, and the atoms and the other core electrons are held. The hole has no spin, and there is no spin–orbit coupling. Such an energy holds a constant of the PAW file, so only its shift is given, from a reference in the same supercell. Our own code aligns each cell with the perfect one by its far atoms' core levels, and takes out the potential of a charged defect's images, as Kumagai and Oba's point charges (Phys. Rev. B 89, 195205) in the crystal's calculated static permittivity. Bader charges are from critic2, with the smooth valence density summed in the whole density's basins, so they can differ from all-electron ones. The warm-ups start from neutral atoms' density, which in a charged cell draws a harmless warning from VASP's mixer (BRMIX).", "definitions": "A positive shift is to a higher binding energy. It's that between two peaks of one sample, with one Fermi level, in the limit of few defects. A defect that moves the Fermi level also moves all the peaks together, which isn't counted. A charged defect's own potential is counted, with no screening by free carriers or by a nearby defect of the other sign. The initial-state part is from the Kohn–Sham core level in the ground state, and the screening part is the rest, which is negative where the electrons screen the hole better than at the reference. The final state is the one that an SCF with a closed shell reached, and there are no satellites, widths or intensities. Few atoms lie beside a dilute defect, so a shift doesn't show that its peak could be seen. A small v is a vacancy.", "lab_check": "This method missed its lab check, whose mark was a mean miss of 25%. On 36 shifts of a host's atom with one or two known bonds changed, r²SCAN's mean miss was 0.63 eV, or 56% of the measured shifts' mean size (59% in HSE06 and 52% in PBEsol). Of the 34 that were measured at 0.3 eV or more, it gave 33 the right sign and 1 almost no shift, but it gave the smaller shift of Si–H in silicon the wrong sign. All are lines of O, C, Si, Ge or As, so no metal's line was checked, and none was measured at a lone defect in a bulk crystal. They are of the same bond at a surface, at an interface or in a film, where its strain, screening and charge differ. Our shift was too large in 13 of the 14 where our defect was charged (mostly O–H), and too small in 15 of the 22 where it was neutral. On 6 shifts between two forms of a guest, mostly in heavily doped or implanted samples, r²SCAN's mean miss was 2.55 eV (89%), with every sign right. Most of that miss is from two shifts in SiO₂ between forms of opposite charge, which it made about 2.5 times too large.", "known_error": "In our tests in r²SCAN, a cell about twice as large moved 35 shifts at 16 charged defects by a mean 0.02 eV (1.5% of their mean size) and at most 0.08, and 12 shifts at 6 neutral ones by a mean 0.04 eV (6%) and at most 0.15, at a deep defect in silicon. A cutoff of 600 eV with harder PAW files for the light elements moved 20 shifts by a mean 0.01 eV (0.7%). Like atoms' core levels in the perfect cells differ by up to 0.04 eV, and mostly by under 0.01, so a shift of under 0.1 eV means little. Searching 61 defects again, with three times the random moves, found a lower state at 7 of their 183 stable charges (4%).", "notes": ["In our tests on a few gas molecules, this PAW file for Hf, with its frozen core, made Hf 4f shifts from the HfO₂ molecule's line about 0.3 eV (19%) larger than all-electron ΔSCF's in PySCF."], "lines": [{"line": "Ge 2p", "atom": "Ge1", "which": "the defect's own Ge", "neighbours_in_r²SCAN": "4 O at 1.76 to 1.81 Å", "Bader_charge_in_r²SCAN_e": 2.38, "against": "the line of Ge_La(+1) in the same crystal", "shift_eV": {"r²SCAN": 0.02, "HSE06": 0.02, "PBEsol": 0.03}, "agreement_between_methods": "The three methods agree that it's within 0.1 eV of zero. They span 0.01 eV.", "parts_in_r²SCAN_eV": {"initial_state": 0.02, "screening": 0.0}, "alignment_and_images_included_in_r²SCAN_eV": 0.06, "reference_sites_in_r²SCAN": [{"neighbours": "4 O at 1.77 to 1.82 Å", "Bader_charge_e": 2.36}]}, {"line": "Hf 4f", "atom": "Hf2", "which": "the defect's own Hf", "neighbours_in_r²SCAN": "6 O at 2.09 to 2.17 Å", "Bader_charge_in_r²SCAN_e": 2.61, "against": "the line of Hf_La(+1) in the same crystal", "shift_eV": {"r²SCAN": 0.14, "HSE06": 0.15, "PBEsol": 0.13}, "agreement_between_methods": "The three methods agree on the sign. They span 0.02 eV, or 14% of their mean size.", "parts_in_r²SCAN_eV": {"initial_state": 0.12, "screening": 0.02}, "alignment_and_images_included_in_r²SCAN_eV": -0.01, "reference_sites_in_r²SCAN": [{"neighbours": "6 O at 2.11 to 2.17 Å", "Bader_charge_e": 2.61}]}, {"line": "O 1s", "atom": "O6", "which": "the O whose bonds the defect changes most, or one of several such, which is on or near a site of its own, 1.8 Å from the nearest part of the defect", "neighbours_in_r²SCAN": "1 Ge at 1.81 Å, 1 Hf at 2.17 Å and 2 La at 2.56 to 2.57 Å", "Bader_charge_in_r²SCAN_e": -1.38, "against": "the line of O on the same kind of site in the perfect crystal", "shift_eV": {"r²SCAN": 1.53, "HSE06": 1.59, "PBEsol": 1.41}, "shift_from_the_mean_line_of_all_its_sites_eV": {"r²SCAN": 1.66, "HSE06": 1.72, "PBEsol": 1.54}, "agreement_between_methods": "The three methods agree on the sign. They span 0.18 eV, or 12% of their mean size.", "parts_in_r²SCAN_eV": {"initial_state": 1.12, "screening": 0.41}, "alignment_and_images_included_in_r²SCAN_eV": 0.02, "reference_sites_in_r²SCAN": [{"share": 0.33, "neighbours": "6 La at 2.73 Å", "Bader_charge_e": -1.44, "shift_from_the_mean_eV": -0.27}, {"is_this_atom's": true, "share": 0.67, "neighbours": "4 La at 2.37 to 2.45 Å", "Bader_charge_e": -1.37, "shift_from_the_mean_eV": 0.13}]}], "structure_in_r²SCAN": {"shape": "One Ge lies 0.64 Å from a 7-fold site of La, with 4 O at 1.76 to 1.81 Å. One Hf lies 0.31 Å from a 7-fold site of La, with 6 O at 2.09 to 2.17 Å. Those two atoms are 3.58 Å apart. Of the host's other atoms, these have drawn together: La–O from 3.68 to 2.89 Å.", "largest_force_eV_per_Å": 0.03, "nearest_and_most_shifted_atoms": {"columns": "atom, x, y and z (Å from the defect's middle), Bader charge (e), and initial-state shift (eV; Ge 2p, Hf 4f, La 3d and O 1s) from its own site in the perfect crystal, or for one of the defect's own atoms from its reference", "rows": ["Ge1 0.000 -1.130 -1.389 +2.38 +0.02", "Hf2 0.000 1.130 1.389 +2.61 +0.12", "O3 -0.001 0.460 -2.137 -1.32 +0.96", "O4 1.509 -2.084 -1.465 -1.34 +1.14", "O5 -1.508 -2.085 -1.464 -1.34 +1.14", "O6 0.001 -0.796 0.388 -1.38 +1.12", "O7 0.001 2.892 2.510 -1.40 +0.68", "O8 1.587 1.970 0.306 -1.38 +0.39", "O9 -1.589 1.969 0.306 -1.38 +0.39", "O10 -1.567 0.153 2.536 -1.42 +0.47", "O11 1.566 0.152 2.537 -1.42 +0.47", "La12 1.913 -2.313 1.171 +2.11 +0.50", "La13 -1.914 -2.313 1.171 +2.11 +0.50", "O14 -0.001 -3.795 -3.566 -1.40 -0.20", "O15 2.440 0.036 -3.624 -1.39 -0.20", "O16 -2.443 0.036 -3.625 -1.39 -0.20"]}, "references": {"Ge_La(+1)": "One Ge lies 0.79 Å from a 7-fold site of La, with 4 O at 1.77 to 1.82 Å.", "Hf_La(+1)": "One O lies between the sites, with 4 La at 2.30 to 2.57 Å and 3 O at 2.85 to 2.87 Å. One Hf lies on a 7-fold site of La, with 6 O at 2.11 to 2.17 Å. A 4-fold site of O is empty, 1.06 Å from the O and 2.64 Å from the Hf. Those two atoms are 3.69 Å apart. The empty site of O is of kind 2 of 2, which has 4 La at 2.37 to 2.45 Å in the perfect crystal."}, "primitive_cell_Å": ["3.9352 0.0000 0.0000", "-1.9676 3.4080 0.0000", "0.0000 0.0000 6.1270"], "supercell_matrix": [[2, 4, 0], [2, -2, 0], [-1, -2, -2]], "nearest_image_Å": 13.6}, "run_times": ["r²SCAN relaxation in VASP, with core levels and a triplet's single point, 3 runs (120 atoms): 2,466 to 5,912 s each on 16 vCPUs (AMD EPYC, Intel Xeon).", "r²SCAN relaxation of the perfect cell in VASP, with core levels (120 atoms): 924 s on 16 vCPUs (AMD EPYC).", "r²SCAN single point in VASP, for Bader charges, with no result: 3,294 s on 16 vCPUs (AMD EPYC).", "r²SCAN single point in VASP, and its Bader charges in critic2 (120 atoms): 334 s on 32 vCPUs (AMD EPYC).", "r²SCAN single point in VASP, and its Bader charges in critic2, 3 runs (120 atoms): 782 to 1,101 s each on 16 vCPUs (AMD EPYC).", "r²SCAN single points without a core hole and with each, in VASP, from a semilocal warm-up, 4 runs (120 atoms): 1,363 to 2,287 s each on 16 vCPUs (AMD EPYC, Intel Xeon).", "HSE06 single point without a core hole, in VASP, from a semilocal warm-up, 4 runs (120 atoms): 1,653 to 2,654 s each on 16 vCPUs (AMD EPYC, Intel Xeon).", "HSE06 single point with a core hole, in VASP, from a semilocal warm-up, 7 runs (120 atoms): 1,311 to 2,250 s each on 16 vCPUs (AMD EPYC, Intel Xeon).", "PBEsol single points without a core hole and with each, in VASP, from a semilocal warm-up, 4 runs (120 atoms): 292 to 1,022 s each on 16 vCPUs (AMD EPYC, Intel Xeon).", "PBEsol single point without a core hole, in VASP, from a semilocal warm-up (120 atoms): 240 s on 16 vCPUs (AMD EPYC)."]}